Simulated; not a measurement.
{"formula": "Au14SbAs", "space_group": "Amm2", "property": "relaxed structure and formation energy", "method": {"name": "r²SCAN", "program": "dft", "known_error": "On alloys and other crystals with few anions or none in our tests, it missed measured formation enthalpies by 0.05 eV per atom and volumes by 1.5% on average. Its competing phases and elements may have used any of our builds. Put on one zero, their energies agreed within 0.13 meV per atom in nine of ten, but about one magnetic run in fifty ended in another state."}, "notes": ["The values with spin–orbit coupling rest on a further run, with no atom moved. All the others leave it out.", "The hull is built from a list of measured and predicted phases of these elements, in the same method. Most of those were relaxed by a learned potential and then loosely by DFT, which in a few left the potential's cell as it was.", "In our tests the cohesive energies of 22 transition metals missed by 0.4 eV per atom on average, and a compound carries its elements' errors in proportion.", "The states at the Fermi level are averaged over about 0.1 eV.", "A label such as Au1 counts that element's sites, in the structure's order.", "The formation energy is relative to fcc Au, rhombohedral Sb and black As (not its usual form).", "Our list of phases has no other structure of this formula, so none was compared."], "structure": {"cell": {"a": 9.723, "b": 5.882, "c": 10.144}, "sites": [["Au", "2a", 0, 0, -0.0007], ["Au", "2a", 0, 0, 0.5], ["Au", "4c", 0.245, 0, 0.6677], ["Au", "4c", 0.25, 0, 0.1641], ["Au", "4d", 0, 0.2473, 0.2471], ["Au", "4e", 0.5, 0.2447, 0.7562], ["Au", "8f", 0.2431, 0.2497, 0.9148], ["Sb", "2b", 0.5, 0, 0.5013], ["As", "2b", 0.5, 0, 1.0203]], "relaxed_in": "r²SCAN", "before_relaxation": {"source": "a calculated one from the Alexandria database", "space_group": "Amm2", "cell": {"a": 9.685, "b": 5.974, "c": 10.306}, "sites": [["Au", "2a", 0, 0, 0], ["Au", "2a", 0, 0, 0.4993], ["Au", "4c", 0.2449, 0, 0.6661], ["Au", "4c", 0.2492, 0, 0.1643], ["Au", "4d", 0, 0.2479, 0.2482], ["Au", "4e", 0.5, 0.2483, 0.7439], ["Au", "8f", 0.2456, 0.2479, 0.9143], ["Sb", "2b", 0.5, 0, 0.4938], ["As", "2b", 0.5, 0, 0.9986]]}}, "values": {"formation_energy_eV_per_atom": 0.089, "energy_above_hull_meV_per_atom": 99, "cohesive_energy_eV_per_atom": 3.24, "band_gap_eV": 0.0, "states_at_fermi_level_per_eV_per_atom": 0.26, "unenhanced_sommerfeld_coefficient_mJ_per_K2_per_mol_of_atoms": 0.62, "density_g_per_cm3": 16.91, "volume_Å3_per_atom": 18.13, "magnetic_order": "none", "formation_energy_with_spin_orbit_eV_per_atom": 0.095, "band_gap_with_spin_orbit_eV": 0.0, "states_at_fermi_level_with_spin_orbit_per_eV_per_atom": 0.28, "dimensions_of_bonding": 3, "is_polar": true, "nearest_neighbours_Å": {"Au–As": 2.82, "Au–Au": 2.88, "Au–Sb": 2.9}, "neighbours": {"Au1, Au2 and Au5": "12 Au at 2.90 to 2.97 Å [anticuboctahedron]", "Au3": "11 Au at 2.91 to 3.00 Å and 1 Sb at 3.00 Å [anticuboctahedron]", "Au4": "1 As at 2.83 Å and 11 Au at 2.92 to 3.01 Å", "Au6": "2 As at 2.82 and 3.04 Å, 8 Au at 2.88 to 3.01 Å and 2 Sb at 2.90 and 2.96 Å", "Au7": "10 Au at 2.91 to 2.97 Å, 1 Sb at 3.03 Å and 1 As at 3.09 Å", "Sb": "10 Au at 2.90 to 3.03 Å and 2 As at 2.95 Å", "As": "10 Au at 2.82 to 3.09 Å and 2 Sb at 2.95 Å [AsAu₁₀Sb₂ anticuboctahedron]"}, "lowest_mixture_of_other_formulas": [{"formula": "Au", "share_of_atoms": 0.802}, {"formula": "Au2As3", "space_group": "C2/m", "share_of_atoms": 0.104, "formation_energy_eV_per_atom": -0.048, "structure_is_by_analogy": true}, {"formula": "AuSb2", "space_group": "Pa-3", "share_of_atoms": 0.094, "formation_energy_eV_per_atom": -0.059, "structure_is_from": "the Materials Project"}], "energy_above_that_mixture_meV_per_atom": 99}, "notes_on_the_results": {"notes": ["DFT reaches this structure both by itself and after a learned potential has taken the relaxation's first steps. No distortion of lower symmetry was looked for, except any that an order of spins or orbitals brings, so the crystal may be unstable against one.", "No lower state came from starting with parallel spins."]}, "run_times": {"relaxation_and_ground_state": ["The learned potential PET-MAD, first guess at the structure, which DFT may not use (16 atoms): 16 s on 4 vCPUs (AMD EPYC).", "r²SCAN single point, 3 runs (16 atoms): from 37 s (108 k-points, light settings) to 47 s (32 k-points, spin-polarised) on 4 vCPUs (Intel Xeon), summing to 2.1 min.", "r²SCAN single point, 3 runs (16 atoms): from 19 s (108 k-points, spin-polarised, light settings) to 66 s (864 k-points) on 16 vCPUs (Intel Xeon), summing to 1.8 min.", "r²SCAN relaxation, 4 runs (16 atoms): from 17 s (48 k-points, 5 steps) to 2.1 min (864 k-points, 5 steps) on 16 vCPUs (Intel Xeon), summing to 3.8 min.", "r²SCAN single point with band energies (16 atoms, 180 k-points, bands at 178 k-points): 37 s on 16 vCPUs (Intel Xeon).", "r²SCAN single point with density of states (16 atoms, 75 k-points, 600-point k-mesh for the density of states): 29 s on 16 vCPUs (Intel Xeon).", "r²SCAN+SOC single point with density of states (16 atoms, 75 k-points, 600-point k-mesh for the density of states): 3.3 min on 16 vCPUs (Intel Xeon).", "Together these used 2.8 vCPU-hours."]}}